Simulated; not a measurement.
{"formula": "AgPb2MnCl8", "space_group": "P2/m", "property": "relaxed structure and formation energy", "method": {"name": "r²SCAN+U+rVV10 (U = 1.7 eV on Mn)", "program": "dft", "known_error": "On oxides and halides with a U in our tests, it missed measured formation enthalpies by 0.03 eV per atom and volumes by 2% on average. Its competing phases and elements may have used any of our builds. Put on one zero, their energies agreed within 0.13 meV per atom in nine of ten, but about one magnetic run in fifty ended in another state."}, "notes": ["A learned potential took the relaxation's first steps, and DFT finished it. No distortion of lower symmetry was looked for, except any that an order of spins or orbitals brings, so the crystal may be unstable against one.", "The values with spin–orbit coupling rest on a further run, with no atom moved and the spins started along c. All the others leave it out. In our tests on four compounds of Pb, formation energies lay 0.12 eV per atom below measured enthalpies on average without the coupling, and 0.03 below with it.", "The hull is built from a list of measured and predicted phases of these elements, in the same method. Most of those were relaxed by a learned potential and then loosely by DFT, which in a few left the potential's cell as it was.", "The energies of the metals with a U, and of O₂, F₂ and Cl₂, each have a shift that is fitted to measured formation enthalpies.", "The states at the Fermi level are averaged over about 0.1 eV.", "A label such as Cl1 counts that element's sites, in the structure's order.", "The formation energy is relative to fcc Ag, fcc Pb, Mn's fitted energy and Cl₂'s fitted energy.", "Our list of phases has no other structure of this formula, so none was compared.", "r²SCAN+U+rVV10 can choose the wrong magnetic order, or give one to a crystal that really has none."], "caution": "Some of these results are doubtful; see the notes after them.", "values": {"formation_energy_eV_per_atom": -1.154, "energy_above_hull_meV_per_atom": 74, "band_gap_eV": 0.0, "states_at_fermi_level_per_eV_per_atom": 0.35, "unenhanced_sommerfeld_coefficient_mJ_per_K2_per_mol_of_atoms": 0.83, "density_g_per_cm3": 4.46, "volume_Å3_per_atom": 26.7, "magnetic_order": "antiferromagnetic", "kind_of_order_is_decided_in_this_method": true, "net_moment_μB_per_formula_unit": 0.0, "formation_energy_with_spin_orbit_eV_per_atom": -1.104, "band_gap_with_spin_orbit_eV": 0.0, "states_at_fermi_level_with_spin_orbit_per_eV_per_atom": 0.34, "dimensions_of_bonding": 3, "is_polar": false, "nearest_neighbours_Å": {"Ag–Cl": 2.48, "Mn–Cl": 2.48, "Pb–Cl": 2.82}, "neighbours": {"Ag": "6 Cl (2 at 2.48 and 4 at 2.78 Å, the nearest two 180° apart) [AgCl₆ octahedron, uneven bonds, angles 74 to 106°]", "Pb": "6 Cl (2 at 2.82, 2 at 2.83 and 2 at 2.87 Å) [PbCl₆ octahedron, angles 86 to 93°]", "Mn": "6 Cl (4 at 2.48 and 2 at 2.58 Å) [MnCl₆ octahedron, angles 84 to 96°]", "Cl1": "1 Ag at 2.48 Å and 2 Pb at 2.87 Å", "Cl2": "1 Mn at 2.58 Å and 2 Pb at 2.82 Å", "Cl3": "1 Mn at 2.48 Å, 1 Ag at 2.78 Å and 1 Pb at 2.83 Å"}, "lowest_mixture_of_other_formulas": [{"formula": "PbCl2", "space_group": "Pnma", "share_of_atoms": 0.5, "formation_energy_eV_per_atom": -1.389, "structure_is_from": "the Materials Project"}, {"formula": "Ag3Cl5", "space_group": "C2/m", "share_of_atoms": 0.222, "formation_energy_eV_per_atom": -0.551, "structure_is_by_analogy": true}, {"formula": "MnCl2", "space_group": "R-3m", "share_of_atoms": 0.167, "formation_energy_eV_per_atom": -1.635, "structure_is_from": "the Materials Project"}, {"formula": "MnCl3", "space_group": "P-1", "share_of_atoms": 0.111, "formation_energy_eV_per_atom": -1.253, "structure_is_by_analogy": true}], "energy_above_that_mixture_meV_per_atom": 74}, "structure": {"cell": {"a": 6.123, "b": 8.134, "c": 6.433, "beta": 90.2}, "sites": [["Ag", "1a", 0, 0, 0], ["Pb", "2l", 0.5, 0.2497, 0.5], ["Mn", "1b", 0, 0.5, 0], ["Cl", "2m", 0.2327, 0, 0.6858], ["Cl", "2n", 0.2367, 0.5, 0.6699], ["Cl", "4o", 0.2262, 0.2738, 0.1451]], "relaxed_in": "r²SCAN+U+rVV10 (U = 1.7 eV on Mn)", "before_relaxation": {"source": "a calculated one from the Alexandria database", "space_group": "P2/m", "cell": {"a": 6.163, "b": 8.461, "c": 6.576, "beta": 90.55}, "sites": [["Ag", "1a", 0, 0, 0], ["Pb", "2l", 0.5, 0.256, 0.5], ["Mn", "1b", 0, 0.5, 0], ["Cl", "2m", 0.2623, 0, 0.6981], ["Cl", "2n", 0.2406, 0.5, 0.6692], ["Cl", "4o", 0.2131, 0.3013, 0.1376]]}}, "notes_on_the_results": {"notes": ["Through its 6 Cl, Ag shares edges with 2 Mn, and corners with 8 Pb. Through its 6 Cl, Pb shares edges with 2 Pb, and corners with 4 Ag and 4 Mn. Through its 6 Cl, Mn shares edges with 2 Ag, and corners with 8 Pb.", "Occupations of the d shells' natural orbitals, out of 1 for each spin, with U = 1.7 eV on Mn: Mn, majority 1.00 × 3, 0.98, 0.93 and minority 0.12, 0.09, 0.03 × 3.", "The electrons with a U may settle in several states, and this is the lowest that a search found in this cell.", "Its Fermi level lies about 0.2 eV below a gap of about 3.2 eV, with 2 holes between them for every 24 atoms.", "The crystal comes out as a metal with its U, which suits insulators: a U favours moments, and an order of charges or orbitals that would open a gap can be missed."]}, "run_times": {"relaxation_and_ground_state": ["The learned potential PET-OMat, first guess at the structure, which DFT may not use (12 atoms): 8 s on 4 vCPUs (AMD EPYC).", "r²SCAN+U+rVV10 single point, 2 runs (12 atoms, 36 k-points, spin-polarised): 15 to 38 s each on 4 vCPUs (Intel Xeon).", "r²SCAN+U+rVV10 single point, 31 runs (spin-polarised): from 7 s (12 atoms, 72 k-points, light settings) to 59 s (24 atoms, 128 k-points) on 16 vCPUs, summing to 10 min.", "r²SCAN+U+rVV10 search for the lowest filling of the orbitals, 2 runs (spin-polarised, light settings): 37 s (12 atoms, 8 k-points) and 71 s (24 atoms, 4 k-points) on 4 vCPUs (Intel Xeon).", "r²SCAN+U+rVV10 relaxation, 3 runs (spin-polarised): from 54 s (12 atoms, 108 k-points, 10 steps) to 3.3 min (24 atoms, 72 k-points, 7 steps) on 16 vCPUs (Intel Xeon), summing to 5.2 min.", "r²SCAN+U+rVV10 single point with band energies (24 atoms, 128 k-points, bands at 129 k-points, spin-polarised): 65 s on 16 vCPUs (AMD EPYC).", "r²SCAN+U+rVV10 single point with density of states (24 atoms, 36 k-points, 288-point k-mesh for the density of states, spin-polarised): 56 s on 16 vCPUs (Intel Xeon).", "r²SCAN+U+rVV10+SOC single point with density of states (24 atoms, 36 k-points, 288-point k-mesh for the density of states): 4.5 min on 16 vCPUs (Intel Xeon).", "Together these used 6.0 vCPU-hours."]}}